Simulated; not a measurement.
{"formula": "CuMo2O7", "space_group": "P2/c", "property": "magnetic ground state among collinear orders", "method": {"name": "r²SCAN+U (U = 3 eV on Cu and 2.7 eV on Mo)", "program": "dft", "known_error": "It can choose the wrong order, or give one to a crystal that really has none, and on three antiferromagnets of divalent Cu in our tests, r²SCAN with a U made the strongest coupling 1.3 to 1.9 times the measured one. Its competing phases and elements may have used any of our builds. Put on one zero, their energies agreed within 0.13 meV per atom in nine of ten, but about one magnetic run in fifty ended in another state."}, "notes": ["The moments are spins alone, and a site's is that within a sphere whose radius is about 0.4 of its atom's shortest bond.", "A label such as Cu1 counts that element's sites, in the structure's order.", "In our tests on ten oxides and oxychlorides of divalent Cu, the gap in r²SCAN with a U missed measured ones by 0.4 eV on average, and was from 1.0 too narrow to 0.4 too wide."], "caution": "Some of these results are doubtful; see the notes after them.", "values": {"magnetic_order": "antiferromagnetic", "kind_of_order_is_decided_in_this_method": true, "net_moment_μB_per_formula_unit": 0.0, "site_moments_μB": {"Cu1": [0.76, -0.76], "Cu2": [0.73, -0.73], "O2": [0.04, -0.04], "O3": [0.03, -0.03], "O7": [0.04, -0.04], "O8": [0.04, -0.04], "O9": [0.04, -0.04], "O11": [0.04, -0.04]}, "list_of_orders": [{"order": "the ground state's order (spins opposed in all of the Cu2–Cu2 pairs at 3.44 Å, none at 4.88 Å, all of the Cu1–Cu1 pairs at 5.37 Å and none of the Cu1–Cu2 pairs at 5.81 Å)", "energy_meV_per_magnetic_atom": -6.8}, {"order": "spins opposed in all of the Cu2–Cu2 pairs at 3.44 Å, none at 4.88 Å, all of the Cu1–Cu1 pairs at 5.37 Å and all of the Cu1–Cu2 pairs at 5.81 Å", "energy_meV_per_magnetic_atom": -6.6}, {"order": "spins opposed in none of the Cu2–Cu2 pairs at 3.44 Å, all at 4.88 Å, all of the Cu1–Cu1 pairs at 5.37 Å and none of the Cu1–Cu2 pairs at 5.81 Å", "energy_meV_per_magnetic_atom": -6.5}, {"order": "parallel spins", "energy_meV_per_magnetic_atom": 0}]}, "structure": {"cell": {"a": 10.937, "b": 7.868, "c": 10.646, "beta": 91.17}, "sites": [["Cu", "2e", 0, 0.0467, 0.25], ["Cu", "4g", 0.3642, 0.4389, 0.9292], ["Mo", "4g", 0.0097, 0.2986, 0.5309], ["Mo", "4g", 0.3306, 0.2501, 0.6413], ["Mo", "4g", 0.3421, 0.204, 0.2082], ["O", "2f", 0.5, 0.1205, 0.25], ["O", "4g", 0.0041, 0.2226, 0.1217], ["O", "4g", 0.0344, 0.1298, 0.8739], ["O", "4g", 0.0953, 0.463, 0.9404], ["O", "4g", 0.171, 0.3067, 0.606], ["O", "4g", 0.2192, 0.0876, 0.2585], ["O", "4g", 0.3147, 0.2836, 0.056], ["O", "4g", 0.3461, 0.3868, 0.3045], ["O", "4g", 0.3631, 0.2614, 0.8028], ["O", "4g", 0.3652, 0.0505, 0.5868], ["O", "4g", 0.4194, 0.3988, 0.558]], "relaxed_in": "r²SCAN+U (U = 3 eV on Cu and 2.7 eV on Mo)", "starting_structure": "a calculated one from the Alexandria database"}, "ground_state": {"method": "r²SCAN+U", "program": "dft", "energy_above_hull_meV_per_atom": 58}, "notes_on_the_results": {"notes": ["By their coarse meshes of k-points, the list's energies can be several meV off.", "Spins are opposed in all of the Cu2–Cu2 pairs at 3.44 Å and in none at 4.88 Å. The spins form alternating (111) layers, 2.1 to 3.4 Å apart.", "This is the lowest state found from 27 collinear starts. The list's distances and energies, per Cu, are from rougher runs with fewer k-points, on the structure relaxed from parallel spins. With the full k-points, and relaxed only where that promised a gain, this state lies 6.8 meV per Cu below parallel spins. Relaxing this order promised next to no gain, so its structure is the one to which the parallel start relaxed. The list leaves out further states, from −6.4 up.", "The electrons with a U may settle in several states, and this is the lowest that a search found in this cell."]}}